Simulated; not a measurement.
{"formula": "WCoP", "space_group": "Pnma", "property": "orbital make-up of the electronic states", "method": {"name": "r²SCAN, with Löwdin's projections of the states", "program": "our DFT code", "known_error": "In our tests on 61 crystals, our DFT code and VASP agreed within 0.05 eV on a centre and 1 point on a share nine times in ten, but another choice of orbitals often changes a share by 10 to 60% of itself, and typically moves a centre by 0.1 eV, or by 0.3 for an early metal's d and 0.7 for a metal's p."}, "notes": ["Our DFT code projects the states on free atoms' orbitals, made orthogonal by Löwdin's method, and our own script averages over energy, so counts and shares are approximate.", "A shell's centre is the mean energy of the middle 80% of its filled states, over all its element's atoms, and its marks are the means around their 10% and 90% points. Its count includes its share of the bonds, so a formally empty shell has one too.", "Energies are from the Fermi level, and states are counted down to −12 eV, or −17 for W 5d and P 3p. A shell may have gaps between its marks, so its centre is a mean and needn't be a level. Weight in a distant band can pull a mark far out, and the centre too.", "Densities of states are of both spins, and are converged to about 5%, except beside narrow peaks and in dips. Those at the Fermi level are averaged over about 0.1 eV, so beside a steep edge they take in its tail.", "The rest of the states lies in shells that aren't named, such as most elements' outer s, or in no orbital, as between the atoms. Most metals' empty p shells aren't projected on, so their neighbours' counts and shares take in part of that weight.", "These states are calculated without spin–orbit coupling, which would split W 5d.", "The remaining notes are on the crystal's structure and ground state.", "r²SCAN puts the magnetic metals Cr, Fe and Co too low in energy beside many of their compounds, so one that has been made can seem unstable, most of all where that element is among its competing phases."], "structure": {"cell": {"a": 5.751, "b": 3.732, "c": 6.679}, "sites": [["W", "4c", 0.0333, 0.25, 0.1682], ["Co", "4c", 0.1396, 0.25, 0.569], ["P", "4c", 0.2681, 0.25, 0.8786]], "relaxed_in": "r²SCAN", "starting_structure": "a calculated one from the Materials Project"}, "values": {"filled_shells": {"W 5d": {"electrons_per_atom": 5.2, "centre_eV": -3.55, "lower_mark_eV": -8.2, "upper_mark_eV": -0.6}, "Co 3d": {"electrons_per_atom": 8.0, "centre_eV": -2.57, "lower_mark_eV": -5.1, "upper_mark_eV": -0.9}, "P 3p": {"electrons_per_atom": 3.6, "centre_eV": -6.32, "lower_mark_eV": -8.4, "upper_mark_eV": -3.4}}, "states_at_the_fermi_level_per_eV_per_atom": 0.37, "mean_states_per_eV_per_atom_in_ranges_from_the_fermi_level": {"−1.5 to 0 eV": 0.71, "−0.3 to 0 eV": 0.52, "0 to 0.3 eV": 0.46, "0 to 1.5 eV": 0.59}, "shares_at_the_fermi_level_percent": {"W 5d": 45, "Co 3d": 44, "P 3p": 5, "the rest": 6}, "states_at_the_fermi_level_per_eV_per_atom_of_its_element": {"W 5d": 0.51, "Co 3d": 0.5, "P 3p": 0.057}}, "ground_state": {"method": "r²SCAN", "program": "our DFT code", "energy_above_hull_meV_per_atom": 7, "magnetic_order": "none"}, "notes_on_the_results": {"notes": ["Within 1.5 eV of the Fermi level the density of states, per eV and atom and averaged over about 0.1 eV, is highest (1.28) at −1.40 eV. Within 1.5 eV of the Fermi level it is lowest (0.33) at −1.05 eV."]}, "run_times": {"this_property": ["Our DFT code, r²SCAN single point with density of states (12 atoms, 360 k-points, 2,160-point k-mesh for the density of states): 41 s on 16 vCPUs (Intel Xeon)."]}}